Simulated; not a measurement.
{"formula": "GeI2", "space_group": "R-3m", "property": "band gap", "method": {"name": "HSE06, without phonons or spin–orbit coupling, but for the values that name the coupling", "program": "dft", "known_error": "In our tests on 31 oxides and halides of Zn, Cd, Ga, In, Ge, Sn or Sb, HSE06's gap was nearly always narrower than the measured one, by 0.55 eV on average."}, "notes": ["HSE06's band edges were sought on its k-mesh, at points where the ground state's bands lie at or near their edges, and where its own levels pointed to a narrower gap. So a place that symmetry doesn't fix is usually taken from those bands, and is only rough.", "The change that spin–orbit coupling makes to the gap is from HSE06 made self-consistent with it.", "Coordinates of k are in the reciprocal axes of the conventional cell."], "structure": {"cell": {"a": 4.22, "c": 20.839}, "sites": [["Ge", "3a", 0, 0, 0], ["I", "6c", 0, 0, 0.2494]], "relaxed_in": "r²SCAN+rVV10", "starting_structure": "a calculated one from the Materials Project"}, "values": {"band_gap_eV": 2.59, "gap_type": "indirect", "valence_top_at": "near k = (0.03, 0.07, 1.47)", "conduction_bottom_at": "zone-boundary point k = (0, 0, 1.5)", "least_direct_gap_eV": 2.63, "least_direct_gap_at": "zone-boundary point k = (0, 0, 1.5)", "band_gap_with_spin_orbit_eV": 2.44, "gap_type_with_spin_orbit": "indirect, but nearly direct", "least_direct_gap_with_spin_orbit_eV": 2.45}, "measured": ["Measured on GeI2 (P-3m1): band gap 2.59 eV (optical measurement)."], "ground_state": {"method": "r²SCAN+rVV10", "program": "dft", "energy_above_hull_meV_per_atom": 0, "band_gap_eV": 2.19, "band_gap_with_spin_orbit_eV": 2.06, "magnetic_order": "none"}, "notes_on_the_results": {"notes": ["At their nearest, the two edges' k-points lie 0.15 Å⁻¹ apart.", "The remaining notes are on the crystal's structure and ground state.", "The crystal's relaxation began in space group P-3m1 with 9 atoms in the primitive cell, and ended within 0.03 Å of the higher symmetry of space group R-3m."]}, "run_times": {"this_property": ["HSE06 single point with band energies, 2 runs (3 atoms): 9 s (32 k-points, bands at 2 k-points) and 12 s (108 k-points, bands at 4 k-points) on 16 vCPUs (AMD EPYC).", "HSE06+SOC single point with band energies (3 atoms, 32 k-points, bands at 2 k-points): 29 s on 16 vCPUs (AMD EPYC).", "Together these used 13 vCPU-minutes."]}}